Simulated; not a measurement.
{"formula": "TlZn(SO4)Cl", "space_group": "P2_1/c", "property": "phonon spectrum", "method": {"name": "harmonic phonons by finite displacements in r²SCAN", "program": "The DFT code for the forces and phonopy 4.13 for the interpolation, with our own scripts for the force constants and sums", "known_error": "In our tests of r²SCAN on insulators without moments, the highest optical frequency at Γ, without any longitudinal shift, was typically 1.3% from the measured one (91 crystals) and the entropy at 298 K 1.2% (62), with nine in ten within about 6 and 4%, but one soft polar mode was 30% too low."}, "notes": ["The force constants are from frozen waves at 8 distinct wavevectors, on a superlattice that is at least 14 Å across.", "The LO–TO splitting is from Born charges and ε∞ found by perturbation theory with r²SCAN.", "The optical frequencies at Γ are without the shift of the longitudinal modes.", "The sums over the modes are given whether or not the crystal survives to each temperature, and leave out anharmonicity and thermal expansion.", "An instability between the calculated wavevectors could be missed, as could a weak one to a uniform strain.", "The Debye temperature is that of a Debye spectrum with the same mean frequency, and can lie far from the usual one, which rests on the sound waves.", "The dispersion's lines are in the reciprocal axes of the conventional cell, and run from Γ up to the wave that doubles the primitive cell. A point with * is interpolated, which is least sure for the lowest branches, and can make a real mode imaginary. At ζ = 0 the longitudinal modes have their shift for that direction. Only the lowest and the highest modes are listed, and … stands for the rest.", "Wavevectors q are in the reciprocal axes of the conventional cell.", "The vibrations are calculated without spin–orbit coupling, which can shift them with such heavy atoms.", "The remaining notes are on the crystal's structure and ground state.", "The gap in r²SCAN is typically 20 to 30% too narrow, by our tests.", "With spin–orbit coupling a gap in r²SCAN is usually too narrow, so it needn't be nearer the real one than the gap without."], "structure": {"cell": {"a": 7.223, "b": 9.594, "c": 8.113, "beta": 94.11}, "sites": [["Tl", "4e", 0.1299, 0.0888, 0.291], ["Zn", "4e", 0.4053, 0.6997, 0.4623], ["S", "4e", 0.3884, 0.0624, 0.7282], ["Cl", "4e", 0.1231, 0.682, 0.5441], ["O", "4e", 0.2054, 0.0692, 0.6416], ["O", "4e", 0.385, 0.1431, 0.886], ["O", "4e", 0.4465, 0.5838, 0.2665], ["O", "4e", 0.4648, 0.6189, 0.8729]], "relaxed_in": "r²SCAN", "starting_structure": "a measured one from the Crystallography Open Database"}, "values": {"has_imaginary_modes": false, "highest_frequency_cm-1": 1240, "optical_frequencies_at_gamma_cm-1": [27, 28, 32, 34, 34, 35, 36, 40, 45, 48, 51, 51, 56, 61, 66, 70, 72, 76, 79, 80, 82, 91, 92, 97, 100, 101, 103, 105, 107, 110, 112, 112, 117, 117, 122, 123, 125, 128, 142, 147, 152, 152, 172, 186, 196, 258, 264, 264, 267, 320, 321, 322, 328, 337, 338, 347, 351, 426, 429, 433, 437, 494, 496, 497, 498, 574, 574, 579, 579, 587, 587, 588, 588, 666, 669, 673, 674, 991, 993, 997, 1001, 1033, 1050, 1051, 1054, 1062, 1090, 1120, 1137, 1185, 1188, 1188, 1202], "highest_longitudinal_frequency_at_gamma_cm-1": 1240, "frequencies_at_zone_boundary_cm-1": {"q = (1/2, 0, 0)": [18, 26, 27, 32, 32, 33, 34, 36, 38, 38, 40, 46, 48, 50, 54, 60, 60, 63, 68, 75, 77, 80, 81, 82, 83, 86, 94, 95, 96, 103, 103, 108, 110, 114, 116, 120, 122, 125, 126, 126, 129, 146, 148, 151, 152, 173, 188, 195, 259, 264, 266, 268, 321, 324, 329, 332, 337, 340, 351, 352, 426, 427, 434, 438, 495, 497, 498, 499, 574, 577, 579, 579, 587, 587, 587, 588, 667, 673, 674, 676, 991, 993, 997, 1001, 1033, 1050, 1053, 1054, 1062, 1089, 1118, 1130, 1188, 1199, 1209, 1229], "q = (1/2, 0, 1/2)": [20, 20, 27, 27, 31, 31, 36, 36, 39, 39, 44, 44, 54, 54, 54, 54, 62, 62, 70, 70, 74, 74, 80, 80, 84, 84, 93, 93, 102, 102, 107, 107, 112, 112, 117, 117, 126, 126, 138, 138, 139, 139, 141, 141, 168, 168, 188, 188, 261, 261, 265, 265, 322, 322, 329, 329, 338, 338, 351, 351, 429, 429, 432, 432, 496, 496, 499, 499, 576, 576, 580, 580, 587, 587, 587, 587, 667, 667, 677, 677, 995, 995, 998, 998, 1040, 1040, 1054, 1054, 1087, 1087, 1121, 1121, 1189, 1189, 1214, 1214], "q = (1/2, 1/2, 0)": [20, 20, 25, 25, 31, 31, 34, 34, 42, 42, 44, 44, 52, 52, 57, 57, 63, 63, 66, 66, 75, 75, 80, 80, 94, 94, 95, 95, 100, 100, 106, 106, 112, 112, 115, 115, 120, 120, 126, 126, 142, 142, 148, 148, 172, 172, 185, 185, 260, 260, 267, 267, 322, 322, 333, 333, 342, 342, 345, 345, 427, 427, 436, 436, 496, 496, 499, 499, 575, 575, 579, 579, 587, 587, 588, 588, 671, 671, 674, 674, 993, 993, 998, 998, 1042, 1042, 1055, 1055, 1092, 1092, 1109, 1109, 1196, 1196, 1214, 1214], "q = (0, 0, 1/2)": [20, 20, 26, 26, 32, 32, 34, 34, 39, 39, 46, 46, 52, 52, 59, 59, 61, 61, 68, 68, 74, 74, 79, 79, 93, 93, 97, 97, 100, 100, 108, 108, 110, 110, 114, 114, 122, 122, 137, 137, 140, 140, 145, 145, 167, 167, 191, 191, 260, 260, 267, 267, 320, 320, 327, 327, 336, 336, 355, 355, 430, 430, 432, 432, 496, 496, 498, 498, 576, 576, 580, 580, 586, 586, 589, 589, 667, 667, 674, 674, 997, 997, 998, 998, 1040, 1040, 1055, 1055, 1097, 1097, 1126, 1126, 1191, 1191, 1199, 1199], "q = (1/2, 1/2, 1/2)": [20, 20, 28, 28, 34, 34, 35, 35, 41, 41, 42, 42, 57, 57, 58, 58, 60, 60, 67, 67, 79, 79, 82, 82, 86, 86, 99, 99, 100, 100, 107, 107, 108, 108, 117, 117, 125, 125, 130, 130, 139, 139, 141, 141, 171, 171, 189, 189, 261, 261, 265, 265, 325, 325, 327, 327, 343, 343, 344, 344, 429, 429, 432, 432, 496, 496, 499, 499, 576, 576, 579, 579, 587, 587, 588, 588, 668, 668, 677, 677, 995, 995, 997, 997, 1042, 1042, 1057, 1057, 1097, 1097, 1108, 1108, 1190, 1190, 1214, 1214], "q = (0, 1/2, 1/2)": [21, 21, 28, 28, 32, 32, 33, 33, 39, 39, 44, 44, 59, 59, 59, 59, 65, 65, 67, 67, 80, 80, 83, 83, 91, 91, 97, 97, 103, 103, 106, 106, 109, 109, 116, 116, 119, 119, 127, 127, 138, 138, 146, 146, 171, 171, 193, 193, 261, 261, 266, 266, 322, 322, 326, 326, 343, 343, 347, 347, 429, 429, 432, 432, 496, 496, 498, 498, 576, 576, 579, 579, 587, 587, 589, 589, 668, 668, 674, 674, 997, 997, 997, 997, 1043, 1043, 1056, 1056, 1102, 1102, 1120, 1120, 1191, 1191, 1197, 1197], "q = (0, 1/2, 0)": [23, 23, 24, 24, 31, 31, 34, 34, 38, 38, 45, 45, 51, 51, 56, 56, 63, 63, 67, 67, 75, 75, 86, 86, 93, 93, 98, 98, 102, 102, 108, 108, 109, 109, 115, 115, 119, 119, 121, 121, 142, 142, 149, 149, 175, 175, 189, 189, 260, 260, 266, 266, 322, 322, 328, 328, 343, 343, 348, 348, 428, 428, 435, 435, 496, 496, 497, 497, 574, 574, 579, 579, 587, 587, 590, 590, 668, 668, 674, 674, 992, 992, 999, 999, 1043, 1043, 1054, 1054, 1102, 1102, 1129, 1129, 1186, 1186, 1197, 1197]}, "dispersion_cm-1": {"(ζ, 0, 0)": {"ζ = 0": [0, 0, 0, 27, 28, 33, 34, 34, 35, 36, 40, 45, 48, 51, 54, 56, 66, 71, "…", 1137, 1188, 1188, 1202, 1234], "ζ = 1/4*": [17, 17, 26, 28, 29, 32, 33, 34, 38, 38, 41, 42, 48, 50, 50, 56, "…", 1133, 1187, 1195, 1205, 1232], "ζ = 1/2": [18, 26, 27, 32, 32, 33, 34, 36, 38, 38, 40, 46, 48, 50, 54, "…", 1130, 1188, 1199, 1209, 1229]}, "(0, ζ, 0)": {"ζ = 0": [0, 0, 0, 27, 30, 33, 34, 34, 35, 36, 40, 48, 51, 51, 52, 56, 61, "…", 1137, 1185, 1188, 1188, 1202], "ζ = 1/4*": [12, 15, 22, 28, 29, 32, 33, 34, 36, 36, 41, 47, 50, 51, 52, "…", 1135, 1184, 1187, 1192, 1200], "ζ = 1/2": [23, 23, 24, 24, 31, 31, 34, 34, 39, 39, 45, 45, 51, 51, 56, 56, 63, 63, 67, 67, 75, 75, 86, 86, 93, 93, 98, 98, 102, 102, "…", 1054, 1054, 1102, 1102, 1129, 1129, 1186, 1186, 1197, 1197]}, "(0, 0, ζ)": {"ζ = 0": [0, 0, 0, 27, 28, 33, 34, 35, 36, 36, 40, 45, 48, 51, 56, 58, 63, "…", 1139, 1188, 1188, 1199, 1202], "ζ = 1/4*": [12, 16, 24, 25, 28, 33, 34, 35, 35, 39, 41, 45, 47, 54, 57, "…", 1135, 1188, 1192, 1195, 1202], "ζ = 1/2": [20, 20, 26, 26, 32, 32, 34, 34, 39, 39, 46, 46, 52, 52, 59, 59, 61, 61, 68, 68, 74, 74, 79, 79, 93, 93, 97, 97, 100, 100, "…", 1055, 1055, 1097, 1097, 1126, 1126, 1191, 1191, 1199, 1199]}}, "density_of_states": {"bin_width_cm-1": 100, "percent_of_modes": [30, 20, 4, 8, 8, 8, 4, 0, 0, 4, 6, 5, 2]}, "mean_frequency_cm-1": 379, "mean_frequency_by_element_cm-1": {"Tl": 39, "Zn": 173, "S": 674, "Cl": 153, "O": 499}, "debye_temperature_of_the_mean_frequency_K": 728, "widest_gap_cm-1": 312, "branch_groups": [{"branches": 48, "range_cm-1": [0, 197], "kinetic_energy_percent": {"O": 31, "Tl": 25, "Cl": 19, "Zn": 18}}, {"branches": 4, "range_cm-1": [258, 278], "kinetic_energy_percent": {"O": 62, "Zn": 23}}, {"branches": 8, "range_cm-1": [320, 367], "kinetic_energy_percent": {"O": 37, "Cl": 33, "Zn": 25}}, {"branches": 4, "range_cm-1": [426, 438], "kinetic_energy_percent": {"O": 97}}, {"branches": 4, "range_cm-1": [494, 499], "kinetic_energy_percent": {"O": 94}}, {"branches": 8, "range_cm-1": [574, 591], "kinetic_energy_percent": {"O": 76, "S": 23}}, {"branches": 4, "range_cm-1": [666, 679], "kinetic_energy_percent": {"O": 75, "S": 23}}, {"branches": 4, "range_cm-1": [991, 1001], "kinetic_energy_percent": {"O": 96}}, {"branches": 8, "range_cm-1": [1033, 1141], "kinetic_energy_percent": {"O": 59, "S": 41}}, {"branches": 4, "range_cm-1": [1183, 1240], "kinetic_energy_percent": {"O": 56, "S": 44}}], "zero_point_energy_meV_per_atom": 70.5, "vibrational_free_energy_meV_per_atom": {"50 K": 69, "100 K": 64, "200 K": 46, "298 K": 20, "600 K": -96, "1000 K": -302}, "vibrational_entropy_J_per_K_mol_atoms": {"50 K": 6.1, "100 K": 12.8, "200 K": 22.3, "298 K": 29.1, "600 K": 43.4, "1000 K": 55.3}, "isochoric_heat_capacity_J_per_K_mol_atoms": {"50 K": 7.7, "100 K": 11.6, "200 K": 15.8, "298 K": 18.4, "600 K": 22.3, "1000 K": 23.8}, "isochoric_specific_heat_at_298_K_J_per_g_K": 0.367, "mean_on_site_force_constant_N_per_m": {"Tl": 24, "Zn": 169, "S": 1205, "Cl": 70, "O": 360}, "rms_displacement_along_one_axis_at_298_K_Å": {"Tl": 0.192, "Zn": 0.136, "S": 0.125, "Cl": 0.169, "O": 0.173}, "rms_displacement_along_one_axis_at_0_K_Å": {"Tl": 0.05, "Zn": 0.05, "S": 0.048, "Cl": 0.067, "O": 0.072}, "rms_displacement_by_axis_at_298_K_Å": {"Tl": {"a": 0.174, "b": 0.209, "c": 0.193}, "Zn": {"a": 0.145, "b": 0.122, "c": 0.139}, "S": {"a": 0.134, "b": 0.117, "c": 0.124}, "Cl": {"a": 0.144, "b": 0.18, "c": 0.18}, "O": {"a": 0.177, "b": 0.175, "c": 0.164}}}, "ground_state": {"method": "r²SCAN", "program": "dft", "energy_above_hull_meV_per_atom": 0, "magnetic_order": "none"}, "notes_on_the_results": {"notes": ["The zone's boundary is listed only where a wave doubles the cell. The softest mode there has 75% of its kinetic energy on Tl and 15% on O. O moves furthest."]}, "run_times": {"this_property": ["r²SCAN single point, 217 runs: from 11 s (32 atoms, 32 k-points) to 38 s (64 atoms, 16 k-points) on 16 vCPUs, summing to 94 min.", "r²SCAN DFPT permittivity and Born charges with their ground state (32 atoms, 16 k-points, further k-points of its own for the field's response): 33 s on 16 vCPUs (AMD EPYC).", "phonopy, phonon spectrum and thermal properties from given force constants (32 atoms): 12 s on 4 vCPUs (AMD EPYC).", "phonopy, phonon density of states from given force constants (32 atoms): 6 s on 4 vCPUs (AMD EPYC).", "phonopy, phonon dispersion from given force constants (32 atoms): 3 s on 4 vCPUs (AMD EPYC).", "Together these used 25 vCPU-hours."]}}